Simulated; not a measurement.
{"formula": "CuAgSn", "space_group": "Immm", "property": "Bader charges", "method": {"name": "r²SCAN, with Bader's analysis of the density", "program": "our DFT code", "known_error": "In our tests on over 100 crystals, our DFT code's and VASP's mean charges of an element differed by 0.01 e in the median, and by about 0.3 e at most, in perchlorates, where our DFT code's match a calculation with all the electrons."}, "notes": ["A Bader charge is not an oxidation state: in a salt it's usually smaller, and in an alloy it also counts how the atoms share the space.", "Our own script averages the atoms' charges, and gives any maximum of the density on a bond between two like atoms of a non-metal or metalloid to those atoms.", "Electrons between the atoms, as in an electride, count as an atom's unless the density has a maximum there.", "The values leave out spin–orbit coupling.", "The remaining notes are on the crystal's structure and ground state.", "r²SCAN puts grey tin, the reference for Sn, about 0.1 eV per atom too far below white tin, the metal (against the real difference in Mehl et al., arXiv:2010.07168). So a metal's formation energy can be about 0.1 eV too high for each Sn atom, as our fit to measured intermetallics also finds, with a wide scatter. That changes its energy above the hull only where elemental Sn is a competing phase."], "structure": {"cell": {"a": 3.081, "b": 6.013, "c": 11.769}, "sites": [["Cu", "4g", 0, 0.2206, 0], ["Ag", "4i", 0, 0, 0.3759], ["Sn", "4j", 0.5, 0, 0.159]], "relaxed_in": "r²SCAN", "starting_structure": "a calculated one from the Alexandria database"}, "values": {"mean_charges_e": {"Cu": -0.04, "Ag": -0.18, "Sn": 0.22}, "mean_basin_volumes_Å3": {"Cu": 13.4, "Ag": 18.9, "Sn": 22.2}}, "ground_state": {"method": "r²SCAN", "program": "our DFT code", "energy_above_hull_meV_per_atom": 120, "magnetic_order": "none"}, "notes_on_the_results": {"notes": ["The remaining notes are on the crystal's structure and ground state.", "The crystal's relaxation began in space group C2/m with 6 atoms in the primitive cell, and ended within 0.03 Å of the higher symmetry of space group Immm."]}, "run_times": {"this_property": ["Our DFT code, r²SCAN single point with Bader charges (6 atoms, 864 k-points): 69 s on 4 vCPUs (Intel Xeon)."]}}